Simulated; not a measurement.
{"material": "amorphous SiO₂/largely crystalline HfO₂ with an oxide layer of Ac, at 10.9×10¹⁴ cations/cm²", "family": "thinner and thicker dipole layers between amorphous silica and largely crystalline hafnia", "design": {"dopant": "Ac", "codopant": null, "share": 50, "cations": 12}, "added_cations_1e14_per_cm2": {"Ac": 10.88}, "method": "Learned potentials made this structure. NEP89 quenched the two films, and PET-MAD relaxed them, and then, with every mass set to 25 u, melted the middle of the stack at 5000 K, held it at 3200 K for 4.5 ps, cooled it to 1400 K in 9 ps and then to 100 K, and relaxed it. r²SCAN at 500 eV (PAW, Γ point, dipole correction) then relaxed it for up to 12 steps, towards 0.12 eV/Å. Atoms tagged 0 stayed where the potentials put them, and those tagged 2 moved as one body. The undoped stacks' and crystalline oxides' values were calculated beforehand in the DFT code, with the same PAW files. A threshold shift is the vacuum step of a blank, which is the same stack with a layer of HfO₂, less this stack's. The blank's layer has as many cations as this one. What HSE06 adds to the blank is taken from a blank with eight. No cell was tested for whether bonds still join the silica to the hafnia.", "check_against_measurements": "At this dose the method failed its check. With La, Al and Y, mean shifts from the blank were 0.37 V off, where predicting no shift gives 0.29, though the three came out in the measured order. From the stack with no layer, which wasn't the check's zero, they were 0.20 V off. The measured values were interpolated or scaled from other doses, and the other elements and quantities are unchecked at this one. No measured shift was compared for Ac.", "limits": "There is no silicon channel, gate metal or fixed charge, and the layer was put at the interface by hand. The potentials have no explicit long-range electrostatics. PET-MAD's energies favour large dipoles more than r²SCAN's do, so it probably exaggerates differences between layers. The slab's free faces can set its gap. The melt's height is fixed by an assumed volume for each oxide, which the added thickness mostly repeats.", "note": "This is one small glass. Its step scatters from glass to glass by 0.6 to 1.2 V, depending on the layer, so only the mean of many is a prediction. A state's shares are as the DFT code divides it among the atoms, and another division would give other shares.", "zero_of_the_shifts": "The blank only adds HfO₂ to HfO₂, which should shift nothing, yet its vacuum step lies 0.41 ± 0.05 V from that of the stack with no layer, for an unknown cause. So the zero of these shifts is unsure by about that much, and those from the blank were mostly more negative than the measured ones.", "threshold_shift_of_all_cells_V": {"mean": -0.761, "standard_error": 0.081, "cells": 127, "mean_from_the_stack_with_no_layer": -0.349}, "r2SCAN": {"vacuum_step_hafnia_less_silica_eV": 1.204, "slab_gap_eV": 1.683, "highest_filled_state_shares": {"O": 0.95, "Si": 0.0, "Hf": 0.01, "Ac": 0.04}, "lowest_empty_state_shares": {"O": 0.5, "Si": 0.49, "Hf": 0.0, "Ac": 0.01}, "threshold_shift_V": -3.087, "largest_force_left_eV_per_angstrom": 0.107, "dopants": {"Ac": {"effective_coordination_number": 5.86, "oxygen_bond_angstrom": 2.553, "share_of_its_oxygens_on_Si": 0.33, "share_of_its_oxygens_on_Hf": 0.63}}, "Si_O_Si_bridges": 41, "oxygens_on_one_Si": 13, "O_O_bonds": 0}, "structure_from_the_learned_potentials": {"cell_angstrom": [10.5, 10.5, 32.0], "elements": "O O O Si O O O Si Si Si O O O O Si O O O O O O O O O O Si Si O O O Si Si O Si O O Si O O O Si Si Si O Si O O Si O O O O O O O O Si O Si O O Si Si O Si O Si Si O Si O O O Hf O O Hf O O Hf O O O Hf O O Hf Hf Hf O O Hf Hf O O O Hf Hf O O O O O O O Hf O Hf Hf Hf O O O O O O O Hf O O Hf O O Hf O Hf O O O Hf Hf O Hf O O O O O O O O Hf Hf O Ac O Ac Ac Ac O Ac Ac O O Ac O Ac O Ac O O O Ac O O O O O O O Ac O O Ac", "tags": "100111011010110110000010100110101110001000001010011100100010110000110111221221111112122221112211212222122111121212221111221121111111212112222121111111111111111111111111111111", "positions_angstrom": [[0.318, 10.352, 14.896], [8.244, 7.063, 5.306], [1.873, 1.411, 7.125], [2.247, 2.966, 11.535], [2.013, 3.6, 12.978], [2.406, 6.7, 10.377], [1.326, 9.439, 7.394], [8.868, 5.169, 13.43], [10.415, 1.949, 9.919], [7.905, 9.722, 8.601], [7.092, 2.019, 12.43], [9.821, 8.393, 6.584], [9.953, 5.901, 12.454], [0.983, 3.02, 10.461], [4.308, 3.884, 6.514], [0.401, 0.478, 10.486], [5.703, 2.908, 10.334], [9.495, 9.501, 8.931], [7.973, 9.884, 5.39], [5.726, 4.216, 5.791], [7.394, 2.097, 5.658], [3.8, 10.243, 7.619], [9.432, 0.971, 12.992], [7.485, 3.846, 7.707], [8.21, 5.422, 10.007], [7.238, 3.66, 6.094], [0.405, 1.994, 6.874], [9.38, 8.744, 13.393], [8.971, 3.543, 13.202], [1.698, 5.361, 7.861], [3.093, 7.742, 11.504], [2.68, 9.256, 8.242], [3.334, 3.839, 10.636], [1.867, 10.446, 11.028], [9.023, 2.278, 10.7], [7.784, 0.582, 7.72], [1.443, 4.853, 6.33], [3.001, 4.612, 5.82], [2.498, 1.287, 11.707], [8.394, 4.509, 5.316], [8.338, 4.94, 8.565], [3.43, 1.327, 7.514], [1.965, 6.646, 8.8], [0.536, 7.417, 8.857], [5.842, 9.35, 11.192], [4.382, 4.26, 8.118], [7.413, 5.836, 13.11], [0.031, 8.687, 7.986], [7.431, 8.528, 7.562], [2.538, 9.891, 9.686], [2.018, 9.027, 11.884], [5.361, 0.383, 11.412], [0.649, 3.451, 6.237], [0.347, 5.81, 5.527], [6.992, 9.49, 9.913], [4.195, 2.248, 6.427], [9.213, 5.822, 5.842], [9.158, 5.789, 7.469], [5.632, 1.973, 11.717], [9.852, 1.128, 5.994], [3.304, 6.803, 12.791], [9.428, 10.227, 14.07], [8.248, 0.815, 6.166], [3.086, 7.684, 8.181], [8.273, 8.459, 6.147], [10.147, 2.132, 8.27], [1.367, 9.498, 15.83], [4.352, 3.314, 9.494], [3.798, 1.894, 8.986], [8.672, 2.218, 12.296], [0.726, 9.12, 17.296], [4.498, 8.429, 10.937], [9.287, 1.106, 24.419], [5.363, 9.943, 25.119], [6.563, 8.32, 20.56], [4.089, 2.8, 26.317], [5.562, 6.263, 24.807], [0.374, 10.374, 22.472], [9.445, 8.134, 23.704], [4.628, 9.294, 20.034], [1.056, 1.7, 20.55], [9.869, 8.344, 19.866], [0.599, 2.677, 22.758], [2.983, 7.826, 26.063], [9.17, 1.417, 19.555], [1.195, 4.476, 24.624], [5.456, 2.73, 24.777], [7.917, 1.063, 25.955], [0.525, 6.472, 24.607], [9.732, 2.537, 17.075], [5.914, 4.397, 20.734], [10.276, 7.126, 18.262], [2.743, 4.479, 25.926], [3.544, 9.78, 26.512], [9.023, 3.902, 24.157], [7.323, 6.911, 23.8], [0.124, 2.674, 24.884], [6.686, 0.923, 22.277], [6.162, 8.211, 25.608], [7.011, 6.051, 26.304], [3.949, 4.383, 24.281], [6.477, 4.449, 24.4], [6.211, 9.494, 23.167], [8.877, 9.584, 25.917], [1.288, 8.421, 25.154], [3.4, 7.36, 22.197], [2.685, 5.332, 21.859], [9.803, 1.417, 21.549], [8.562, 4.54, 22.302], [8.138, 7.685, 25.478], [5.465, 8.628, 18.232], [9.285, 2.733, 26.436], [7.263, 3.582, 18.275], [1.612, 2.809, 26.489], [1.713, 6.234, 26.368], [1.267, 0.817, 24.948], [3.367, 0.215, 19.405], [7.534, 8.291, 22.289], [8.013, 2.421, 22.131], [1.445, 7.527, 22.748], [10.374, 9.913, 24.355], [4.016, 7.853, 24.405], [5.889, 0.544, 20.471], [9.221, 3.492, 18.705], [6.3, 0.12, 26.694], [2.485, 4.578, 17.529], [8.314, 10.222, 21.735], [4.144, 5.438, 18.087], [8.314, 6.441, 21.375], [4.447, 4.313, 22.121], [1.316, 4.04, 20.966], [0.761, 6.076, 20.109], [8.049, 4.377, 25.802], [3.131, 2.62, 17.358], [6.58, 1.002, 24.39], [10.27, 5.562, 22.746], [5.043, 6.244, 22.659], [6.81, 2.816, 26.285], [9.441, 6.109, 25.814], [3.966, 1.004, 24.441], [4.168, 6.091, 26.326], [10.435, 7.162, 21.455], [2.842, 1.199, 26.087], [5.22, 2.429, 22.678], [5.153, 2.4, 18.967], [5.483, 6.877, 15.425], [2.67, 0.94, 22.177], [1.347, 1.094, 18.282], [5.111, 5.16, 13.79], [4.628, 2.62, 12.761], [1.3, 6.034, 14.222], [7.566, 2.233, 15.955], [5.499, 3.312, 15.26], [9.082, 5.54, 18.484], [6.597, 6.093, 19.279], [8.574, 7.943, 17.404], [8.767, 7.624, 11.364], [3.77, 7.491, 20.209], [7.855, 9.921, 18.893], [1.339, 6.265, 17.185], [6.752, 8.606, 12.273], [1.13, 3.765, 18.891], [7.692, 7.794, 15.241], [6.531, 0.966, 17.561], [2.583, 0.052, 16.101], [1.947, 8.165, 15.138], [8.161, 10.349, 15.071], [2.805, 4.626, 15.468], [9.663, 3.801, 20.793], [3.785, 9.365, 21.94], [3.791, 7.658, 16.942], [9.266, 5.63, 14.925], [3.241, 3.112, 20.892], [3.373, 2.207, 14.912]]}, "structure_after_r2SCAN": {"cell_angstrom": [10.5, 10.5, 32.0], "elements": "O O O Si O O O Si Si Si O O O O Si O O O O O O O O O O Si Si O O O Si Si O Si O O Si O O O Si Si Si O Si O O Si O O O O O O O O Si O Si O O Si Si O Si O Si Si O Si O O O Hf O O Hf O O Hf O O O Hf O O Hf Hf Hf O O Hf Hf O O O Hf Hf O O O O O O O Hf O Hf Hf Hf O O O O O O O Hf O O Hf O O Hf O Hf O O O Hf Hf O Hf O O O O O O O O Hf Hf O Ac O Ac Ac Ac O Ac Ac O O Ac O Ac O Ac O O O Ac O O O O O O O Ac O O Ac", "tags": "100111011010110110000010100110101110001000001010011100100010110000110111221221111112122221112211212222122111121212221111221121111111212112222121111111111111111111111111111111", "positions_angstrom": [[0.713, 10.506, 14.623], [8.244, 7.063, 5.306], [1.873, 1.411, 7.125], [2.284, 2.992, 11.508], [2.015, 3.602, 12.936], [2.433, 6.703, 10.351], [1.326, 9.439, 7.394], [8.944, 5.306, 13.323], [10.464, 1.967, 9.914], [7.905, 9.722, 8.601], [7.176, 1.828, 12.269], [9.821, 8.393, 6.584], [10.085, 5.967, 12.367], [1.062, 3.034, 10.374], [4.308, 3.884, 6.514], [0.418, 0.492, 10.48], [5.784, 2.904, 10.211], [9.495, 9.501, 8.931], [7.973, 9.884, 5.39], [5.726, 4.216, 5.791], [7.394, 2.097, 5.658], [3.8, 10.243, 7.619], [9.6, 1.19, 12.977], [7.485, 3.846, 7.707], [8.19, 5.488, 9.973], [7.238, 3.66, 6.094], [0.405, 1.994, 6.874], [9.526, 8.957, 13.283], [8.807, 3.682, 13.034], [1.698, 5.361, 7.861], [3.14, 7.752, 11.474], [2.68, 9.256, 8.242], [3.377, 3.864, 10.604], [1.896, 10.469, 11.024], [9.07, 2.361, 10.629], [7.784, 0.582, 7.72], [1.443, 4.853, 6.33], [3.001, 4.612, 5.82], [2.541, 1.314, 11.658], [8.394, 4.509, 5.316], [8.338, 4.94, 8.565], [3.43, 1.327, 7.514], [1.965, 6.646, 8.8], [0.536, 7.417, 8.857], [5.821, 9.412, 11.172], [4.382, 4.26, 8.118], [7.566, 6.117, 12.968], [0.031, 8.687, 7.986], [7.431, 8.528, 7.562], [2.522, 9.935, 9.649], [2.08, 9.044, 11.838], [5.281, 0.431, 11.268], [0.649, 3.451, 6.237], [0.347, 5.81, 5.527], [6.989, 9.509, 9.891], [4.195, 2.248, 6.427], [9.213, 5.822, 5.842], [9.158, 5.789, 7.469], [5.704, 1.981, 11.613], [9.852, 1.128, 5.994], [3.396, 6.816, 12.726], [9.707, 10.403, 14.015], [8.248, 0.815, 6.166], [3.086, 7.684, 8.181], [8.273, 8.459, 6.147], [10.147, 2.132, 8.27], [1.703, 9.614, 15.599], [4.382, 3.31, 9.488], [3.798, 1.894, 8.986], [8.703, 2.288, 12.22], [1.008, 9.25, 17.051], [4.528, 8.436, 10.853], [9.736, 1.439, 24.119], [5.813, 10.276, 24.82], [6.96, 8.629, 20.279], [4.539, 3.133, 26.018], [6.012, 6.596, 24.508], [0.816, 10.683, 22.182], [9.894, 8.471, 23.405], [5.07, 9.63, 19.732], [1.498, 2.05, 20.317], [10.3, 8.689, 19.646], [1.057, 3.004, 22.501], [3.432, 8.159, 25.764], [9.654, 1.717, 19.294], [1.644, 4.809, 24.325], [5.906, 3.063, 24.477], [8.366, 1.396, 25.656], [0.974, 6.806, 24.307], [10.258, 2.844, 16.815], [6.532, 4.736, 20.586], [10.672, 7.393, 18.086], [3.192, 4.812, 25.627], [3.993, 10.114, 26.213], [9.445, 4.22, 23.854], [7.771, 7.243, 23.503], [0.574, 3.007, 24.584], [7.118, 1.242, 21.974], [6.611, 8.545, 25.309], [7.461, 6.384, 26.005], [4.398, 4.716, 23.982], [6.926, 4.782, 24.1], [6.677, 9.819, 22.897], [9.326, 9.918, 25.618], [1.738, 8.754, 24.855], [3.83, 7.66, 21.837], [3.152, 5.653, 21.522], [10.235, 1.737, 21.29], [8.927, 4.868, 21.999], [8.587, 8.018, 25.179], [5.878, 8.945, 17.922], [9.735, 3.066, 26.137], [7.74, 3.884, 17.964], [2.061, 3.142, 26.19], [2.162, 6.568, 26.068], [1.716, 1.15, 24.649], [3.751, 0.515, 19.191], [7.96, 8.614, 21.971], [8.448, 2.722, 21.874], [1.912, 7.817, 22.479], [10.823, 10.246, 24.056], [4.466, 8.186, 24.106], [6.307, 0.869, 20.189], [9.694, 3.754, 18.464], [6.75, 0.453, 26.395], [2.81, 4.725, 17.325], [8.74, 10.541, 21.433], [4.461, 5.498, 17.942], [8.754, 6.776, 21.069], [4.933, 4.64, 21.818], [1.748, 4.321, 20.747], [1.177, 6.424, 19.853], [8.498, 4.71, 25.503], [3.394, 2.777, 17.174], [7.029, 1.335, 24.091], [10.665, 5.897, 22.481], [5.474, 6.598, 22.354], [7.26, 3.149, 25.986], [9.891, 6.442, 25.515], [4.416, 1.337, 24.142], [4.617, 6.424, 26.026], [10.861, 7.504, 21.211], [3.291, 1.533, 25.788], [5.675, 2.756, 22.394], [5.533, 2.742, 18.657], [5.683, 7.047, 15.408], [3.141, 1.238, 21.874], [1.656, 1.26, 18.088], [5.247, 5.319, 13.829], [4.742, 2.705, 12.625], [1.404, 6.099, 14.254], [7.969, 2.558, 15.754], [5.762, 3.406, 15.14], [9.527, 5.786, 18.319], [7.16, 6.395, 18.934], [8.849, 8.078, 17.302], [8.755, 7.713, 11.404], [4.063, 7.867, 19.802], [8.263, 10.226, 18.618], [1.637, 6.412, 16.945], [6.726, 8.784, 12.31], [1.47, 4.047, 18.705], [7.797, 8.051, 15.186], [6.914, 1.278, 17.353], [2.94, 0.112, 15.941], [2.238, 8.266, 14.925], [8.563, 10.53, 15.14], [3.113, 4.765, 15.273], [10.083, 4.092, 20.569], [4.296, 9.641, 21.648], [4.012, 7.869, 16.974], [9.321, 5.629, 14.849], [3.707, 3.428, 20.642], [3.592, 2.278, 14.78]]}, "run_times": ["melt and quench of 2 cells with the learned potential PET-MAD, 64 runs (174 atoms): 2,699 to 5,147 s each on 4 vCPUs (AMD EPYC, Intel Xeon).", "r²SCAN relaxation, 128 runs (174 atoms): 419 to 4,135 s each on 16 vCPUs (AMD EPYC, Intel Xeon).", "a step, with no result as it stopped with an error, 8 runs: 7 to 9 s each on 16 vCPUs (AMD EPYC, Intel Xeon)."]}